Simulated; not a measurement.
{"formula": "K2AgVS4", "space_group": "Fddd", "property": "the band gap as a Kohn–Sham gap plus an explicit derivative discontinuity", "method": {"name": "the GLLB-SC potential, starting from the crystal as relaxed in r²SCAN+rVV10", "program": "GPAW 26.7.0", "run_in": "GLLB-SC", "in_general": "Kuisma and colleagues' potential (2010) models exact exchange, and jumps when an electron is added. It runs self-consistently on the ground state's structure, in any antiferromagnetic order, without spin–orbit coupling. Against measured gaps (Tran and Blaha's list, 2017), at measured cells, ours err by 0.35 eV without bias for 29 common s–p semiconductors. They average 0.8 eV too high for 19 wide-gap insulators, and 0.9 too low for four copper(I) compounds. GPAW gives the levels and the discontinuity, and our own scripts find the band edges. Any check in JDFTx uses pseudopotentials from an atomic solver of our own, since it can't read GPAW's files."}, "values": {"band_gap_in_GLLB-SC_in_eV": 2.23, "excess_of_the_least_direct_gap_over_the_band_gap_in_GLLB-SC_in_eV": 0.1}, "structure": {"origin_choice": 2, "cell": {"a": 5.765, "b": 12.811, "c": 21.943}, "sites": [["K", "16g", 0.125, 0.125, 0.443], ["Ag", "8a", 0.125, 0.125, 0.125], ["V", "8b", 0.125, 0.125, 0.625], ["S", "32h", 0.0787, 0.2733, 0.9332]], "relaxed_in": "r²SCAN+rVV10", "starting_structure": "a measured one from the Crystallography Open Database"}, "notes_on_the_results": {"notes": ["Band gap in GLLB-SC, by GPAW, on the structure that r²SCAN+rVV10 gave: 2.23 eV, indirect, from a point near k = (0.48, 0, 0) to a point near k = (0, 0, 0.75). The least direct gap is 2.33 eV, at a point near k = (0.48, 0, 0). Here k is in the reciprocal axes of the conventional cell.", "The Kohn–Sham levels lie 1.65 eV apart, and the derivative discontinuity raises the empty ones by 0.58 eV.", "Band gap in r²SCAN+rVV10 itself, by our DFT code in the ground state: 1.53 eV, indirect, from a point near k = (0.49, 0, 0) to Γ."]}, "run_times": {"this_calculation": ["GPAW, GLLB-SC ground state and band-edge search (16 atoms, 32 k-points): 6.5 min on 16 vCPUs (Intel Xeon)."]}}